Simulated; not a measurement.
{"formula": "YFeO3", "space_group": "Pnma", "property": "the optical frequencies, with the atoms that move in each", "method": {"name": "lattice dynamics at Γ, starting from the crystal as relaxed in revPBE+D3", "program": "our DFT code", "run_in": "revPBE+D3", "as_run": ["Our DFT code calculated the vibrations at Γ by perturbation theory in revPBE+D3, for the relaxed crystal, in its magnetic order."], "in_general": "The harmonic frequencies at the zone centre of the primitive cell are calculated in the ground state's own method and magnetic order, for a metal or an insulator. They leave out the longitudinal shift, anharmonicity and the rest of the zone, so they can't show that a crystal is stable. Against 15 or more crystals' measurements, r²SCAN's and HSE06's highest frequency was typically 2 or 3% off, more if soft. Our DFT code gives the force constants, or VASP the forces on displaced atoms, from which our own scripts take them. The scripts impose the crystal's symmetry and the acoustic sum rule, and find the modes."}, "notes": ["Our DFT code calculated the vibrations at Γ by perturbation theory in revPBE+D3, for the relaxed crystal, in its magnetic order."], "structure": {"cell": {"a": 5.631, "b": 7.604, "c": 5.26}, "sites": [["Y", "4c", 0.0726, 0.25, 0.4795], ["Fe", "4a", 0, 0, 0], ["O", "4c", 0.4596, 0.25, 0.6144], ["O", "8d", 0.1937, 0.5582, 0.6911]], "relaxed_in": "revPBE+D3", "starting_structure": "a measured one from the Crystallography Open Database"}, "values": {"lowest_optical_vibration_at_Γ_in_cm⁻¹": 85, "highest_vibration_at_Γ_without_the_longitudinal_shift_in_cm⁻¹": 563}, "notes_on_the_results": {"notes": ["Optical vibrations at Γ in cm⁻¹, each with the element that has the largest share of its kinetic energy: 85 (60% Y), 104 (62% Y), 115 (58% Y), 138 (94% Y), 143 (88% Fe), 143 (94% Y), 152 (63% O), 153 (66% Fe), 155 (91% Y), 169 (71% Y), 172 (79% Y), 175 (85% Fe), 181 (71% Fe), 189 (45% Y), 202 (58% O), 206 (49% Fe), 208 (96% Y), 215 (81% Fe), 224 (53% O), 261 (81% O), 261 (72% Fe), 265 (80% O), 279 (88% Fe), 279 (72% Fe), 280 (60% Fe), 296 (66% O), 305 (96% O), 308 (91% O), 322 (93% O), 324 (88% O), 324 (98% O), 328 (43% Fe), 328 (99% O), 339 (81% O), 343 (96% O), 343 (61% Fe), 355 (100% O), 358 (100% O), 375 (97% O), 384 (84% O), 407 (88% O), 420 (96% O), 452 (100% O), 454 (96% O), 463 (98% O), 478 (98% O), 479 (99% O), 493 (98% O), 494 (99% O), 497 (95% O), 501 (98% O), 513 (89% O), 523 (100% O), 525 (97% O), 528 (95% O), 539 (100% O), 563 (100% O). In a polar crystal these are the transverse frequencies.", "Each element's frequency in cm⁻¹, if one of its atoms moved in every primitive cell, all in step, with the other atoms held, as a root mean square over sites and directions: Y 188, Fe 236 and O 398. The root mean square of all the frequencies at Γ, with the three acoustic ones as zero, is 336 cm⁻¹."]}, "run_times": {"this_calculation": ["Our DFT code, revPBE+D3 DFPT Γ-point phonons with their ground state (20 atoms, 180 k-points, spin-polarised): 18 min on 16 vCPUs (AMD EPYC)."]}}